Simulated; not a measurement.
{"formula": "MgAl2Cl8", "space_group": "C2/c", "property": "Seebeck coefficient against doping and temperature", "of": {"carriers": "electrons"}, "method": {"name": "Boltzmann equation at a constant relaxation time, on r²SCAN's bands with spin–orbit coupling and without rVV10", "program": "The DFT code and BoltzTraP2 26.3.1", "known_error": "In our only tests with gaps over 1 eV in r²SCAN, on three oxides and TiCoSb, whose gaps reach 2.2 eV, it fell short of all 14 measured coefficients, typically by a third."}, "notes": ["BoltzTraP2 interpolated the bands from 114 k-points that symmetry leaves distinct, and misses further points near the edges by about 2 meV.", "Each mass is that of one parabolic band with as many electrons and the same conductivity or Seebeck coefficient.", "The values without an axis are for grains of all orientations side by side. In so low a symmetry the axes are the conductivity's principal ones, which are found anew at each doping and temperature.", "While one sign of carrier conducts, the coefficient depends on how the relaxation time changes with energy, and not on its length. The second set of values has scattering in proportion to the density of states, which in doped crystals missed measurements by more, nearly always falling short, and sometimes had the wrong sign.", "The highest power factor is sought among the dopings of 10¹⁷ to 10²¹ per cm³ that give the coefficient the carriers' own sign, and leave the Fermi level within 0.5 eV of the gap.", "Doping only moves the Fermi level in the static crystal's bands, which is crude at 10²¹ per cm³. Phonon drag and polarons are left out, and whether the crystal can be so doped or so heated isn't calculated.", "The remaining notes are on the crystal's structure and ground state.", "The gap of a halide in r²SCAN+rVV10 is typically 25 to 35% too narrow, by our tests."], "caution": "Some of these results are doubtful; see the notes after them.", "values": {"net_doping_per_cm3": [1e+18, 1e+19, 1e+20, 1e+21], "seebeck_coefficient_microvolt_per_K": {"300 K": [-397, -207, -66, null], "600 K": [-488, -292, -121, null], "900 K": [-541, -345, -161, null]}, "seebeck_coefficient_with_scattering_by_density_of_states_microvolt_per_K": {"300 K": [-346, -163, -39, null], "600 K": [-436, -243, -79, null], "900 K": [-487, -291, -112, null]}, "seebeck_coefficient_by_axis_microvolt_per_K": {"best conducting": {"300 K": [-398, -208, -67, null], "600 K": [-490, -295, -124, null], "900 K": [-544, -348, -164, null]}, "second": {"300 K": [-397, -207, -66, null], "600 K": [-488, -293, -121, null], "900 K": [-543, -347, -164, null]}, "third": {"300 K": [-395, -205, -63, null], "600 K": [-484, -288, -115, null], "900 K": [-534, -337, -152, null]}}, "conductivity_over_relaxation_time_1e18_per_ohm_m_s": {"300 K": [0.059, 0.58, 5.5, null], "600 K": [0.056, 0.56, 5.3, null], "900 K": [0.053, 0.53, 5.1, null]}, "conductivity_over_relaxation_time_by_axis_1e18_per_ohm_m_s": {"best conducting": {"300 K": [0.07, 0.7, 6.6, null], "600 K": [0.068, 0.67, 6.5, null], "900 K": [0.065, 0.65, 6.2, null]}, "second": {"300 K": [0.059, 0.59, 5.5, null], "600 K": [0.057, 0.56, 5.3, null], "900 K": [0.054, 0.54, 5.1, null]}, "third": {"300 K": [0.048, 0.47, 4.3, null], "600 K": [0.045, 0.44, 4.1, null], "900 K": [0.041, 0.41, 3.8, null]}}, "fermi_level_above_the_conduction_band_bottom_eV": {"300 K": [-0.05, 0.02, 0.16, null], "600 K": [-0.16, -0.04, 0.14, null], "900 K": [-0.3, -0.11, 0.11, null]}, "conductivity_mass_in_electron_masses": {"300 K": [0.48, 0.48, 0.52, null], "600 K": [0.5, 0.5, 0.53, null], "900 K": [0.53, 0.53, 0.56, null]}, "seebeck_mass_in_electron_masses": {"300 K": [0.47, 0.47, 0.48, null], "600 K": [0.48, 0.48, 0.49, null], "900 K": [0.48, 0.48, 0.49, null]}, "highest_power_factor_over_relaxation_time_1e10_W_per_m_K2_s": {"300 K": 2.8, "600 K": 7.8, "900 K": 13}, "doping_at_that_power_factor_per_cm3": {"300 K": 3e+19, "600 K": 8e+19, "900 K": 1e+20}, "seebeck_coefficient_at_that_power_factor_microvolt_per_K": {"300 K": -130, "600 K": -135, "900 K": -145}, "gap_of_these_bands_eV": 5.94}, "structure": {"cell": {"a": 16.918, "b": 7.57, "c": 11.626, "beta": 131.61}, "sites": [["Mg", "4e", 0, 0.012, 0.25], ["Al", "8f", 0.0896, 0.2556, 0.0349], ["Cl", "8f", 0.07, 0.2275, 0.6858], ["Cl", "8f", 0.0897, 0.2496, 0.2219], ["Cl", "8f", 0.1598, 0.0185, 0.0291], ["Cl", "8f", 0.1631, 0.4882, 0.0504]], "relaxed_in": "r²SCAN+rVV10", "starting_structure": "a calculated one from the Materials Project"}, "ground_state": {"method": "r²SCAN+rVV10", "program": "dft", "energy_above_hull_meV_per_atom": 20, "magnetic_order": "none"}, "notes_on_the_results": {"notes": ["The bands have a gap of 5.94 eV, against a gap of 5.95 eV without spin–orbit coupling.", "Within 0.3 eV of their bottom, the conduction bands have minima at Γ (one valley).", "A null Seebeck coefficient at one doping is where the Fermi level would lie over 0.5 eV beyond the gap, which wasn't calculated.", "The remaining notes are on the crystal's structure and ground state.", "Learned potentials relaxed some other structures of this formula and put them higher, and DFT didn't calculate them, so one may still be lower."]}, "run_times": {"this_property": ["r²SCAN single point (22 atoms, 18 k-points): 14 s on 4 vCPUs (AMD EPYC).", "r²SCAN single point (22 atoms, 75 k-points): 11 s on 16 vCPUs (AMD EPYC).", "r²SCAN single point with band energies, 3 runs (22 atoms, 18 k-points): from 10 s (bands at 20 k-points) to 11 s (bands at 47 k-points) on 16 vCPUs (AMD EPYC), summing to 31 s.", "r²SCAN+SOC single point with band energies, 3 runs (22 atoms, 18 k-points): from 57 s (bands at 24 k-points) to 89 s (bands at 74 k-points) on 16 vCPUs (Intel Xeon), summing to 3.4 min.", "BoltzTraP2, band interpolation and Boltzmann transport (22 atoms, 24 bands, 114 irreducible k-points): 5 s on 4 vCPUs (Intel Xeon).", "BoltzTraP2, band interpolation and search for valleys (22 atoms, 24 bands, 114 irreducible k-points): 2 s on 4 vCPUs (Intel Xeon).", "Together these used 67 vCPU-minutes."]}}